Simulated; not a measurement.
{"formula": "Y5Cu2Te", "space_group": "I4/mcm", "property": "vacancy", "of": {"defect": "Cu vacancy", "charge": 0}, "method": {"name": "r²SCAN supercell, relaxed in a fixed cell", "program": "dft", "known_error": "In 25 pure metals the vacancy's energy was 0.3 eV from the measured one on average and up to 1.1 eV off; no alloy or metallic compound was checked, and of magnetic compounds only two oxides, whose O vacancies were 0.3 and 0.9 eV too high."}, "notes": ["It is in a supercell of 64 atoms that repeats every 11.3 Å.", "In the compound the chemical potential of Cu is at most its element's, and wherever it is lower, the vacancy costs less by as much.", "The values leave out spin–orbit coupling."], "structure": {"cell": {"a": 7.982, "c": 12.758}, "sites": [["Y", "4c", 0, 0, 0], ["Y", "16l", 0.1532, 0.6532, 0.1384], ["Cu", "8h", 0.3662, 0.8662, 0], ["Te", "4a", 0, 0, 0.25]], "relaxed_in": "r²SCAN", "starting_structure": "a calculated one from the Alexandria database"}, "values": {"formation_energy_with_its_atom_put_in_its_element_eV": 1.53, "the_same_with_no_atom_moved_eV": 1.62, "element_as": "fcc Cu (space group Fm-3m)", "change_of_net_moment_muB": 0.0}, "ground_state": {"method": "r²SCAN", "program": "dft", "energy_above_hull_meV_per_atom": 13, "magnetic_order": "none"}, "notes_on_the_results": {"notes": ["Relaxing moves the nearest atoms: 8 Y by between 0.03 Å inwards and 0.13 Å outwards; 1 Cu by 0.04 Å outwards.", "A learned potential (PET-OMat) gave DFT its first guess, and found no other low minimum by pushing the atoms around this vacancy."]}, "run_times": {"this_property": ["The learned potential PET-OMat, relaxations of a supercell with a vacancy (63 atoms, 1 defect position): 27 s on 16 vCPUs (AMD EPYC).", "r²SCAN relaxation in a fixed cell, 2 runs (3×3×3 k-mesh, 4 steps): 73 s (63 atoms) and 2.0 min (64 atoms) on 16 vCPUs.", "r²SCAN single point, 5 runs: from 14 s (16 atoms, 500 k-points) to 8.6 min (63 atoms, 3×3×3 k-mesh, spin-polarised) on 16 vCPUs, summing to 23 min.", "r²SCAN single point (16 atoms, 108 k-points): 28 s on 4 vCPUs (Intel Xeon).", "Together these used 7.1 vCPU-hours.", "Its runs, timed or not, include those on the perfect crystal, but not any shared ones behind its element's energy."]}}